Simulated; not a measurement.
{"formula": "CaAu2F8", "space_group": "I422", "property": "band gap", "method": {"name": "HSE06, without phonons or spin–orbit coupling, but for the values that name the coupling", "program": "dft", "known_error": "In our one test on a compound with trivalent Cu, Ag or Au, the mixed-valent AgO, HSE06's gap was a few tenths of an eV narrower than the measured one, though it often overstates other metals' gaps between d levels."}, "notes": ["If this gap lies between the filled and the empty d levels of Au, excitations within that shell can absorb light far below it.", "The change that spin–orbit coupling makes to the gap is from HSE06 made self-consistent with it.", "Coordinates of k are in the reciprocal axes of the conventional cell."], "caution": "The crystal's structure or ground state is in some doubt; see the notes after the results.", "structure": {"cell": {"a": 5.62, "c": 10.505}, "sites": [["Ca", "2a", 0, 0, 0], ["Au", "4d", 0, 0.5, 0.25], ["F", "16k", 0.1642, 0.3173, 0.8793]], "relaxed_in": "r²SCAN", "starting_structure": "a calculated one, made by putting other elements into a structure from the Materials Project or the Crystallography Open Database and relaxing it with the learned potential PET-OMat"}, "values": {"band_gap_eV": 4.19, "gap_type": "direct", "valence_top_at": "zone-boundary point k = (0.5, 0.5, 0)", "conduction_bottom_at": "zone-boundary point k = (0.5, 0.5, 0)", "least_direct_gap_eV": 4.19, "band_gap_with_spin_orbit_eV": 4.16, "least_direct_gap_with_spin_orbit_eV": 4.16}, "ground_state": {"method": "r²SCAN", "program": "dft", "energy_above_hull_meV_per_atom": 15, "band_gap_eV": 2.54, "band_gap_with_spin_orbit_eV": 2.48, "magnetic_order": "none"}, "notes_on_the_results": {"notes": ["In hindsight, the test on AgO probably shows no error of HSE06's.", "The remaining notes are on the crystal's structure and ground state.", "The crystal lies 15 meV per atom above another structure of this formula, one built by analogy with a form of CdAu₂F₈, in space group P4/mcc."]}, "run_times": {"this_property": ["HSE06 single point with band energies, 2 runs (11 atoms): 13 s (3×3×3 k-mesh, bands at 1 k-point) and 29 s (75 k-points, bands at 4 k-points) on 16 vCPUs (AMD EPYC).", "HSE06+SOC single point with band energies (11 atoms, 3×3×3 k-mesh, bands at 1 k-point): 84 s on 16 vCPUs (AMD EPYC).", "Together these used 34 vCPU-minutes."]}}